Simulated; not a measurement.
{"fragment": "CH2NCH", "formula": "C2H3N", "face": "Pt(111)", "about": "Part of a network of reactions for the thermal atomic layer deposition of Pt on itself. The slab was cut from the crystal at rev-vdW-DF2's lattice (a = 3.954 Å), and is 6.8 Å thick, with its lowest 50% of atoms held. In rev-vdW-DF2's tests of this slab with Cl, CO and an adatom, a finer k-mesh than the energies' moved an energy of adsorption by up to 0.02 eV (1.5%), a wider cell (where the site was the same) by 0.03 eV (1.7%), and more held layers by 0.04 eV (2.7%), where the percentages are of those energies' mean size.", "method": "Plane-wave PAW DFT. rev-vdW-DF2 made the structures and vibrations, from starts that learned potentials proposed, and r²SCAN+rVV10, optB88-vdW and RPBE are single points on those structures. optB88-vdW is close kin to rev-vdW-DF2, so their agreement shows little, and RPBE has no dispersion, so it binds large fragments too weakly. A star marks what is adsorbed. Each fragment is alone in its cell on a clean face, where a film that grows is crowded and rough. Energies are electronic, with no zero-point energy unless they say so. The slab is Pt76, with its lowest 38 atoms held, in a cell of 1.29 nm² by 25 Å, with a dipole correction. Its k-mesh is 2×2 shifted for structures and 3×3 shifted for energies, which are extrapolated from a Gaussian smearing of 0.2 eV. Each energy had a search for lower electronic states. rev-vdW-DF2's also tested for a magnet, and the other methods have spin only where it found one. Free molecules and solids were relaxed in rev-vdW-DF2 too, in cells and meshes of their own, and each method has one cutoff for them and the slab. Atoms count as bonded within 1.22 times the sum of their covalent radii plus 0.1 Å, and hollows of different stacking aren't told apart. Wavenumbers are with the slab held still, so by the reduced mass the stretch of a bond to one of its atoms is too low, by up to about half where that atom is much the lighter.", "search": "The learned potential PET-MAD relaxed 112 starts, which were made by docking it at random sites. It then tried 64 changes to the lowest. Another learned potential relaxed 144 more starts. DFT relaxed 5 of the proposed structures.", "known_errors": ["Against 9 binding energies of H, O and small molecules on Ru, Rh and Ir, derived from measurements, the mean absolute error was 0.33 eV (29% of the mean size) in rev-vdW-DF2, 0.49 (43%) in r²SCAN+rVV10, 0.33 (29%) in optB88-vdW and 0.29 (25%) in RPBE. In rev-vdW-DF2, all of them were too strong. RPBE's error is mostly that of NH₃ and two alkanes, which it binds too weakly or not at all. In rev-vdW-DF2, 7 differences between them of over 0.2 eV (0.61 on average) were 25% off, and 100% had the right sign. So rev-vdW-DF2 missed our pass mark (0.2 eV and 25%, with differences under 50% off and 85% right in sign). Trends between faces are barely tested. No measured case had a halogen, a precursor or a large ligand, or was on Mo or a compound.", "A random 75 early fragments were searched again, about three times as hard and from another seed. In rev-vdW-DF2 that found a state over 0.1 eV lower (3% of a mean formation energy) in 6 of them, by at most 0.8 eV. The larger ones among them had had about 50 to 65 starts on PET-MAD, where later ones have 112."], "formation_energy_eV": {"reaction": "2 CH4(g) + NH3(g) → CH2NCH* + 4 H2(g)", "rev-vdW-DF2": 2.36, "r²SCAN+rVV10": 2.53, "optB88-vdW": 2.37, "RPBE": 3.5, "range": "1.14 eV, 42% of their mean size (0.17 eV without RPBE)", "signs": "agree"}, "in_rev-vdW-DF2": {"bonded": "C to 2 Pt; N to 1 Pt", "bonds_to_the_slab_Å": {"C1–Pt(s)": [2.05, 2.05], "N3–Pt(s)": [2.04]}, "own_bonds_Å": {"C1–H2": 1.1, "C1–N3": 1.42, "N3–C4": 1.29, "C4–H5": 1.09, "C4–H6": 1.09}, "bader_charge_e": -0.02, "bader_charges_e": {"C1": 0.21, "H2": 0.07, "N3": -1.11, "C4": 0.63, "H5": 0.1, "H6": 0.07}, "work_function_eV": {"clean": 5.95, "with_it": 5.02}, "d_band_centre_of_the_bonded_atoms_when_clean_eV": -2.18, "largest_move_of_a_slab_atom_Å": 0.2, "wavenumbers_cm-1": "88 180 302 350 423 440 648 664 795 927 946 1146 1221 1410 1570 2959 3013 3144", "poses_and_their_eV_above_it_on_the_structures_mesh": [["C to 2 Pt; N to 1 Pt", 0.0], ["C to 1 Pt (×2)", 0.07], ["C to 1 Pt (×2)", 0.08], ["C to 2 Pt; N to 1 Pt; C to 1 Pt", 0.16], ["C to 2 Pt; N to 1 Pt; C to 1 Pt", 0.47]], "structure_Å": "C1 0.00 0.00 1.56; H2 -0.67 -0.08 2.43; N3 1.37 0.16 1.89; C4 1.85 0.21 3.08; H5 2.92 0.33 3.22; H6 1.17 0.13 3.94; Pt(s) -0.19 -1.44 0.11; Pt(s) -0.52 1.36 0.11; Pt(s) 2.28 0.26 0.06"}, "run_times": ["a search for a fragment's poses with the learned potential PET-MAD (82 atoms): 299 s on 16 vCPUs (Intel Xeon).", "relaxations with a learned potential, and not DFT (82 atoms): 21 s on one shared H100.", "rev-vdW-DF2 relaxation of a slab, 6 runs (76 to 82 atoms): 85 to 466 s each on 16 vCPUs (AMD EPYC, Intel Xeon).", "rev-vdW-DF2 single point on a slab, with a search for lower electronic states, 4 runs (76 to 82 atoms): 26 to 482 s each on 16 vCPUs (AMD EPYC).", "r²SCAN+rVV10 single point on a slab, with a search for lower electronic states, 2 runs (76 to 82 atoms): 201 to 238 s each on 16 vCPUs (AMD EPYC).", "optB88-vdW single point on a slab, with a search for lower electronic states, 2 runs (76 to 82 atoms): 72 to 106 s each on 16 vCPUs (AMD EPYC).", "RPBE single point on a slab, with a search for lower electronic states, 2 runs (76 to 82 atoms): 64 to 88 s each on 16 vCPUs (AMD EPYC, Intel Xeon).", "rev-vdW-DF2 force constants of an adsorbate by finite differences in the DFT code (82 atoms): 1,027 s on 16 vCPUs (Intel Xeon)."]}